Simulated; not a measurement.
{"formula": "Mn4Co3Ru", "space_group": "Pmmm", "property": "plasma frequency and Fermi velocity", "method": {"name": "r²SCAN", "program": "The DFT code and BoltzTraP2 26.3.1", "known_error": "In our tests on 28 metals, its plasma frequencies missed the measured ones by 13% in the median and were mostly too high, most of all in the magnets Fe and FeSn, at 1.7 and 2.6 times the measured."}, "notes": ["BoltzTraP2 interpolated the bands from 2376 irreducible k-points. The sums over the Fermi surface are at 300 K, without spin–orbit coupling. The plasma frequency is Drude's, unscreened. All electrons are taken to have one mean free path λ, which isn't calculated. Correlations that make electrons heavier are left out.", "These are the figures of the magnetic order that is given, and can change much with that order.", "The remaining notes are on the crystal's structure and ground state.", "r²SCAN puts the magnetic metals Cr, Fe and Co too low in energy beside many of their compounds, so one that has been made can seem unstable, most of all where that element is among its competing phases.", "r²SCAN can give a metal moments that are too large, or that the real one lacks, and can choose the wrong order.", "r²SCAN's large moments on Mn made several metals' volumes over 5% too large in our tests."], "values": {"plasma_frequency_eV": 3.75, "rms_fermi_velocity_1e5_m_per_s": 2.87, "resistivity_times_mean_free_path_1e-16_ohm_m2": 11.6, "lowest_plasma_frequency_eV": 3.13, "highest_plasma_frequency_eV": 4.05, "resistivity_times_mean_free_path_along_best_axis_1e-16_ohm_m2": 9.96, "resistivity_times_mean_free_path_along_worst_axis_1e-16_ohm_m2": 16.5, "spin_polarisation_of_current_percent": 42}, "structure": {"cell": {"a": 2.869, "b": 4.099, "c": 8.173}, "sites": [["Mn", "1a", 0, 0, 0], ["Mn", "1c", 0, 0, 0.5], ["Mn", "2r", 0, 0.5, 0.2412], ["Co", "1f", 0.5, 0.5, 0], ["Co", "2s", 0.5, 0, 0.2484], ["Ru", "1h", 0.5, 0.5, 0.5]], "relaxed_in": "r²SCAN", "starting_structure": "a calculated one from the Alexandria database"}, "ground_state": {"method": "r²SCAN", "program": "dft", "energy_above_hull_meV_per_atom": 88, "magnetic_order": "ferromagnetic"}, "notes_on_the_results": {"notes": ["The plasma frequency is 4.05 eV along b, 4.00 along a and 3.13 along c, with a root mean square of 3.75.", "The resistivity times λ is 9.96 × 10⁻¹⁶ Ω m² along b, 10.4 along a and 16.5 along c, with a harmonic mean of 11.6.", "The mean plasma frequency is 3.16 eV for the majority spin and 2.02 eV for the minority spin, which add in squares. In these sums the two spins have 0.71 and 0.08 states per eV and atom, with root-mean-square velocities of 2.55 and 4.89 × 10⁵ m/s. With one relaxation time, the current's spin polarisation is 42%, in favour of the majority spin."]}, "run_times": {"this_property": ["r²SCAN single point with band energies, 13 runs (8 atoms, 900 k-points, spin-polarised): from 20 s (bands at 138 k-points) to 36 s (bands at 396 k-points) on 16 vCPUs (AMD EPYC), summing to 5.9 min.", "BoltzTraP2, band interpolation and Boltzmann transport, 4 runs (8 atoms): from 6 s (15 bands, 360 irreducible k-points) to 51 s (16 bands, 2,376 irreducible k-points) on 4 vCPUs (AMD EPYC), summing to 78 s.", "Together these used 99 vCPU-minutes."]}}